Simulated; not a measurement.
{"formula": "Ba2ZnSb2", "space_group": "Ibam", "property": "barrier to an atom's migration", "of": {"atom": "Sb", "mechanism": "interstitial", "path": "the easiest"}, "method": {"name": "HSE06 in a supercell, on paths from nudged elastic bands in the learned potential PET-MAD", "program": "The DFT code, with UPET 0.3.1 and ASE 3.30 for the paths", "known_error": "In our tests on 21 barriers of charged defects in insulators, nearly all of them vacancies, HSE06 missed the measured one by 0.16 eV on average and was too low in 17, where r²SCAN missed by 0.13 eV; none of those defects was neutral."}, "notes": ["The barrier is the least energy, above the lowest form of one isolated interstitial, at which the hops that were found join into an endless path. The energy to make the interstitial, its binding to other defects, and zero-point motion are left out.", "The supercell has 80 atoms and repeats every 14.4 Å, with the crystal's lattice held. The supercell is neutral, but its interstitial may pass charge to the crystal's bands, and a real one may be charged. The lattice is r²SCAN+rVV10's, and HSE06's own could give another barrier. Nothing is added to HSE06 for the dispersion forces that the ground state's method has.", "The potential's own figures, the hops' lengths and the size corrections come from structures that the learned potential PET-MAD relaxed and DFT didn't. The potential was trained on r²SCAN.", "Each energy has its own size correction, for the strain between the defect and its periodic copies, which the potential finds in a cell of 320 atoms.", "HSE06 samples the supercell's whole zone with a mesh of 3 k-points.", "The limiting hop is that of DFT's path, and needn't be the one that sets the potential's own barrier.", "For such a defect a potential can be much farther from DFT than for a simple ion in a salt.", "The search follows a limited number of forms and hops, and can miss a lower path.", "Fixed settings of the search for hops, unless a run says otherwise: BFGS relaxes the defect's forms to 0.015 eV/Å or for 150 steps, whichever comes first. Each hop is first relaxed halfway along, in up to 5 of the roomiest ways past the atoms in between. Only hops that may bear on a barrier, and a few more, get a band, by one of those ways. Another way gets one only if its middle lies below that band's top, so a lower way can be missed. A band starts with 5 to 9 images between its ends, and has springs of 1 eV/Å² and the improved tangent. FIRE moves it to 0.3 eV/Å or for 25 steps, and then, with its top image climbing and looser limits for the others, to 0.04 eV/Å or for 80 steps. A band that passes a resting place is split there. A top image that hasn't settled is then moved on its own, by BFGS. A hop is given up if its ends relax to other places, if over 0.12 eV/Å is left on its top image, or if an atom jumps over 2.2 Å between images. In a larger cell BFGS relaxes each form and saddle to 0.01 eV/Å or for 110 steps, with a saddle kept from moving along its unstable mode, or along its band if none is found. It counts as lost there if its fastest atom's distance to one of its 4 nearest neighbours changes by over 0.3 Å. Any band still running 120 minutes into the search is stopped, and so is any relaxation at 180 minutes.", "Fixed settings of the denser bands in PET-MAD: up to 12 hops that still have no saddle, and may decide the easiest path or the barrier that was asked for, get such bands from two starts, and keep the lower. Those have 7 to 35 images between their ends, whatever number the run has set, and springs of 5 eV/Å². FIRE moves them whole for up to 250 steps, and only then do their top images climb, by BFGS. They are given up 220 minutes into the search, and in this potential the search's other two limits on time are 180 minutes longer than usual.", "Fixed settings of DFT's correction of a hop: it takes up to 10 quasi-Newton steps, which start from the potential's force constants and move no atom over 0.2 Å. They end once the next is predicted to change the energy by under 0.02 eV, or 0.06 after the last that is allowed, and that change is added. A saddle whose first forces reach 0.15 eV/Å (rms) is also tested by a step off it, if any step is left. HSE06 takes its own such steps after the semilocal functional's, from that one's geometry and force constants wherever it has settled the cell.", "The values leave out spin–orbit coupling.", "The remaining notes are on the crystal's structure and ground state.", "Without spin–orbit coupling, a narrow gap in r²SCAN+rVV10 of a compound of Sb, Te, Hg or Tl can be too wide as well as too narrow.", "With spin–orbit coupling a gap in r²SCAN+rVV10 is usually too narrow, so it needn't be nearer the real one than the gap without."], "structure": {"cell": {"a": 7.197, "b": 14.161, "c": 6.966}, "sites": [["Ba", "8j", 0.2038, 0.3632, 0], ["Zn", "4a", 0, 0, 0.25], ["Sb", "8j", 0.2054, 0.1104, 0]], "relaxed_in": "r²SCAN+rVV10", "starting_structure": "a measured one from the Crystallography Open Database"}, "values": {"barrier_eV": 0.48, "path_crosses_the_crystal": "along c", "hops_calculated_in_DFT": [{"between": "form B and form C", "length_Å": 1.08, "direction": "in the ac plane", "saddle_above_the_lowest_form_eV": 0.42}, {"between": "form B and form B", "length_Å": 3.48, "direction": "along c", "saddle_above_the_lowest_form_eV": 0.48}, {"between": "form C and form C", "length_Å": 2.21, "direction": "along c", "saddle_above_the_lowest_form_eV": 0.55}, {"between": "form A and form B", "atoms_move_by_Å": [2.65, 2.55], "saddle_above_the_lowest_form_eV": 0.68}], "energy_above_the_lowest_form_eV": {"form A": 0.0, "form C": 0.42}, "neighbours_of_the_moving_atom": {"at_the_limiting_saddle": "2 Sb at 2.85 to 2.95 Å and 2 Ba at 3.08 to 3.20 Å", "nearest_other_atom_there": "Ba at 3.86 Å", "nearest_Sb_there_had_they_not_moved": "2.51 to 2.78 Å"}, "size_correction_in_the_barrier_eV": -0.13, "by_the_learned_potential_alone": {"barrier_eV": 0.51, "energies_along_the_limiting_hop_without_size_correction_eV": [0.21, 0.4, 0.45, 0.56, 0.67, 0.55, 0.44, 0.41, 0.22], "limiting_hop_bows_by_Å": 0.9}}, "ground_state": {"method": "r²SCAN+rVV10", "program": "dft", "energy_above_hull_meV_per_atom": 0, "magnetic_order": "none"}, "notes_on_the_results": {"notes": ["As the potential relaxes it, without DFT, the interstitial can rest in several forms. Form A is at (0.50, 0.31, 0.25), with 2 Sb at 2.85 Å and 1 Zn at 2.85 Å. Form B, which is 0.21 eV higher, is at (0.38, 0.00, 0.25), with 1 Zn at 2.84 Å, 2 Sb at 2.88 Å and 4 Ba at 3.22 to 3.50 Å. Form C, which is 0.39 eV higher, is at (0.00, 0.50, 0.16), with 2 Sb at 2.86 Å and 4 Ba at 3.23 to 3.43 Å.", "For comparison, r²SCAN+rVV10 by the DFT code puts the limiting saddle 0.50 eV above the same form of the interstitial, with the same correction for the cell's size, where HSE06 has 0.48.", "The supercell's net moment is 1.0 μB with the interstitial at rest, and 1.0 at the saddle. Each was started from one pattern of spins, and other states of the spins or orbitals, which weren't searched, could shift the barrier.", "On the interstitial as r²SCAN+rVV10 had relaxed it, HSE06 found forces of 0.05 eV/Å (rms), for which the change from relaxing, under 0.02 eV, was only estimated. On the saddle as r²SCAN+rVV10 had relaxed it, HSE06 found forces of 0.09 eV/Å (rms), and took 3 steps, which moved atoms by up to 0.23 Å.", "Of 40 candidate hops, the potential has a finished band for 28. The search dropped 7 of the 40 beforehand, for lying over about 5 eV halfway or for sliding to another resting place. With no correction for the cell's size, it has the limiting hop's top at 0.67 eV. The lowest hops that this calculation left to the potential are one from form B to form B, of 1.72 Å along a, with its top at 0.45 eV; one from form A to form A, in which 2 atoms move together, by 2.56 and 2.56 Å, at 0.72 eV; one from form B to form B, in which 2 atoms move together, by 2.65 and 2.65 Å, at 0.73 eV by a path that bows 2.2 Å. Those with no finished band include one from form A to form B, in which 2 atoms move, by 2.65 and 2.55 Å, whose roughly relaxed middle lies at 1.36 eV.", "HSE06's barrier was sought only for the easiest path. In the semilocal functional, the easiest path takes 0.50 eV, and joining hops into one network in all three directions takes 0.91 eV without a size correction, by a calculation that rests partly on structures which only the potential relaxed. As the potential relaxes it, the path of the 0.91 eV hop bows 3.1 Å, so there may be other ways between its ends, which weren't followed.", "In the supercell the potential has 0.64 eV for the saddle that limits its own easiest path, and on the same structures, with no atom moved, a second potential, PET-OMat, has 0.36 eV."]}, "run_times": {"this_property": ["HSE06 single point (10 atoms, 32 k-points): 31 s on 16 vCPUs (Intel Xeon).", "HSE06 single point, 12 runs (81 atoms, 3 k-points, spin-polarised): 5.1 to 16 min each on 32 vCPUs, summing to 1.9 h.", "The learned potential PET-MAD, relaxations and nudged elastic bands for an interstitial's hops, then single points of the smaller cell in PET-OMat (81 atoms, at least 28 paths, minima and saddles relaxed again with 321 atoms): 88 min on 16 vCPUs (Intel Xeon).", "The learned potential PET-MAD, finite-difference Hessian to precondition DFT's steps, 6 runs (81 atoms): 45 to 64 s each on 4 vCPUs, summing to 5.4 min.", "r²SCAN+rVV10 single point, 18 runs (81 atoms, 3 k-points, spin-polarised): 33 s to 2.8 min each on 16 vCPUs, summing to 25 min.", "Together these used 91 vCPU-hours."]}}